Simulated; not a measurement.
{"formula": "Li2PbGeS4", "space_group": "I-42m", "property": "relaxed structure and ground state", "method": {"name": "BEEF-vdW", "program": "VASP 6.6.1", "in_general": "The crystal is relaxed with density functional theory in VASP, a plane-wave PAW code, using BEEF-vdW, a nonlocal van der Waals functional that was trained on molecules, solids and surfaces, with spin. DFT starts from a learned potential's guess (PET-MAD or PET-OMat) where that lies near the starting structure, and from the starting structure too where the guess goes far. A few collinear magnetic orders are tried wherever a moment survives, and the relaxation keeps the starting symmetry unless such an order lowers it. All this is at 0 K, for perfectly ordered crystals, without zero-point energy, spin–orbit coupling or a Hubbard U. VASP gives the energies, forces and stresses, and our own optimiser moves the atoms and the cell, with the stress corrected for the finite cutoff.", "caveats": ["Spin–orbit coupling, which is left out, may narrow this gap. In our tests on 186 insulators with lead, pooled over methods from PBE and r²SCAN to hybrids and G₀W₀, it took 0.3 eV off the gap in the median, and up to 1.4."]}, "structure": {"cell": {"a": 6.528, "c": 8.156}, "sites": [["Li", "4d", 0, 0.5, 0.25], ["Pb", "2a", 0, 0, 0], ["Ge", "2b", 0, 0, 0.5], ["S", "8i", 0.1983, 0.1983, 0.3413]], "relaxed_in": "BEEF-vdW", "starting_structure": "a measured one from the Crystallography Open Database", "before_relaxation": {"space_group": "I-42m", "cell": {"a": 6.522, "c": 7.76}, "sites": [["Li", "4d", 0, 0.5, 0.25], ["Pb", "2a", 0, 0, 0], ["Ge", "2b", 0, 0, 0.5], ["S", "8i", 0.197, 0.197, 0.3376]]}}, "values": {"volume_Å3_per_atom": 21.73, "density_g_per_cm3": 4.03, "formation_energy_eV_per_atom": -0.864, "band_gap_eV": 2.27, "least_direct_gap_eV": 2.36, "magnetic_order": "none"}, "measured": ["Measured at an unlisted temperature: a = 6.522 Å and c = 7.760 Å (Aitken et al., Chemistry of Materials, 2001; COD 4002652). The relaxed volume is 5.3% larger. In the measured cell, the relaxed fractional coordinates put every atom within 0.04 Å of its measured place."], "notes_on_the_results": {"notes": ["Relaxed Li₂PbGeS₄: space group I-42m, 8 atoms in the primitive cell, 21.73 Å³ per atom, 4.03 g/cm³", "Neighbours: Li has 4 S at 2.47 Å [LiS₄, with angles of 95 and 145°]. Pb has 8 S (4 at 3.07 and 4 at 3.33 Å) [PbS₈ triangular dodecahedron]. Ge has 4 S at 2.24 Å [GeS₄ tetrahedron]. S has 1 Ge at 2.24 Å, 2 Li at 2.47 Å and 2 Pb at 3.07 and 3.33 Å. The shortest Li–Pb distance is 3.85 Å and Li–Ge 3.85 Å.", "Formation energy: −0.864 eV per atom, from bcc Li (space group Im-3m), fcc Pb (space group Fm-3m), Ge (space group Fd-3m) and orthorhombic S₈ (space group Fddd).", "Magnetism: no moments survive from a start with parallel spins.", "Band gap (BEEF-vdW): 2.27 eV, indirect, from the zone-boundary point k = (0.5, 0, 0.5) to a point near k = (0.29, 0.29, 0.57). The least direct gap is 2.36 eV, at a point near k = (0.68, 0, 0.17). Spin–orbit coupling, which is left out, may narrow this gap. In our tests on 186 insulators with lead, pooled over methods from PBE and r²SCAN to hybrids and G₀W₀, it took 0.3 eV off the gap in the median, and up to 1.4. Here k is in the reciprocal axes of the conventional cell."]}, "run_times": {"this_calculation": ["The learned potential PET-MAD, first guess at the structure, which DFT may not use (8 atoms): 10 s on 4 vCPUs (Intel Xeon).", "VASP, BEEF-vdW single point (8 atoms, 3×3×3 k-mesh, spin-polarised, light settings): 28 s on 16 vCPUs (Intel Xeon).", "The learned potential PET-OMat, finite-difference Hessian to precondition DFT's relaxation, 2 runs (8 atoms): 11 s each on 4 vCPUs (AMD EPYC).", "VASP, BEEF-vdW relaxation, 2 runs (8 atoms): 52 s (3×3×3 k-mesh, 5 steps) and 95 s (5×5×5 k-mesh, 3 steps) on 16 vCPUs.", "VASP, BEEF-vdW single point with band energies (8 atoms, 75 k-points, bands at 110 k-points): 79 s on 16 vCPUs (Intel Xeon).", "Together these used 70 vCPU-minutes."]}}